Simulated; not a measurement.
{"formula": "VMo4Cr", "space_group": "P4/mmm", "property": "electric field gradients and quadrupole couplings", "method": {"name": "r²SCAN", "program": "dft", "known_error": "In our tests on 74 crystals, 83 quadrupole couplings of various elements lay typically 10% from the measured ones, and within 25% four times in five, though small ones can be far off."}, "notes": ["The gradients are for atoms at rest. Vzz is the tensor's principal value of largest size. A coupling is the size of eQVzz/h, for the isotope's tabulated quadrupole moment Q (Stone, IAEA, INDC(NDS)-0833, 2021). A site's number counts its element's sites in the structure's order.", "The remaining notes are on the crystal's structure and ground state.", "r²SCAN puts the magnetic metals Cr, Fe and Co too low in energy beside many of their compounds, so one that has been made can seem unstable, most of all where that element is among its competing phases."], "caution": "Some of these results are doubtful; see the notes after them.", "structure": {"cell": {"a": 3.076, "c": 9.216}, "sites": [["V", "1a", 0, 0, 0], ["Mo", "2g", 0, 0, 0.3382], ["Mo", "2h", 0.5, 0.5, 0.1664], ["Cr", "1d", 0.5, 0.5, 0.5]], "relaxed_in": "r²SCAN", "starting_structure": "a calculated one from the Alexandria database"}, "values": {"sites": {"V": {"Vzz_1e21_V_per_m2": 0.26, "asymmetry": 0.0, "Vzz_axis": "along c", "isotope": "51V", "quadrupole_coupling_size_MHz": 0.326, "highest_NQR_line_MHz": 0.07}, "Mo1": {"Vzz_1e21_V_per_m2": -0.27, "asymmetry": 0.0, "isotope": "95Mo", "quadrupole_coupling_size_MHz": 0.141, "highest_NQR_line_MHz": 0.042}, "Mo2": {"Vzz_1e21_V_per_m2": 0.74, "asymmetry": 0.0, "isotope": "95Mo", "quadrupole_coupling_size_MHz": 0.395, "highest_NQR_line_MHz": 0.118}, "Cr": {"Vzz_1e21_V_per_m2": -1.36, "asymmetry": 0.0, "isotope": "53Cr", "quadrupole_coupling_size_MHz": 4.92, "highest_NQR_line_MHz": 2.46}}}, "ground_state": {"method": "r²SCAN", "program": "dft", "energy_above_hull_meV_per_atom": 86, "magnetic_order": "none"}, "notes_on_the_results": {"notes": ["At V, a coarser mesh of k-points changes the gradient by 8%.", "By Löwdin's projections, V's d orbitals hold 3.88 electrons, and dxy + dx²−y² − (dxz + dyz)/2 − dz² is −0.03, with z along the axis of Vzz. These counts move charge from anions to cations, so they compare only between sites with like neighbours, and to about 0.03 electron. A positive imbalance makes Vzz more positive, but uneven p orbitals, which aren't counted, often outweigh it.", "At Mo1, Mo2 and Cr, a coarser mesh of k-points may change the gradient by up to a quarter, or by 0.04 × 10²¹ V/m² where it is small."]}, "run_times": {"this_property": ["r²SCAN single point with electric field gradients (6 atoms, 4,332 k-points): 12 s on 16 vCPUs (AMD EPYC).", "r²SCAN single point with electric field gradients (6 atoms, 2,250 k-points): 21 s on 4 vCPUs (AMD EPYC).", "r²SCAN single point (6 atoms, 1,024 k-points): 14 s on 4 vCPUs (AMD EPYC).", "Together these used 5.5 vCPU-minutes."]}}